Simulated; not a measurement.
{"formula": "CaMg3O4", "space_group": "Cmmm", "property": "electric field gradients and quadrupole couplings", "method": {"name": "r²SCAN", "program": "dft", "known_error": "In our tests on 74 crystals, 83 quadrupole couplings of various elements lay typically 10% from the measured ones, and within 25% four times in five, though small ones can be far off."}, "notes": ["The gradients are for atoms at rest. Vzz is the tensor's principal value of largest size. A coupling is the size of eQVzz/h, for the isotope's tabulated quadrupole moment Q (Stone, IAEA, INDC(NDS)-0833, 2021). A site's number counts its element's sites in the structure's order.", "The remaining notes are on the crystal's structure and ground state.", "The gap in r²SCAN is typically 20 to 30% too narrow, by our tests."], "caution": "Some of these results are doubtful; see the notes after them.", "values": {"sites": {"Ca": {"Vzz_1e21_V_per_m2": 1.41, "asymmetry": 0.84, "isotope": "43Ca", "quadrupole_coupling_size_MHz": 1.39, "highest_NQR_line_MHz": 0.276}, "Mg1": {"Vzz_1e21_V_per_m2": -0.38, "asymmetry": 0.66, "Vzz_axis": "along c", "isotope": "25Mg", "quadrupole_coupling_size_MHz": 1.81, "highest_NQR_line_MHz": 0.507}, "Mg2": {"Vzz_1e21_V_per_m2": -0.42, "asymmetry": 0.81, "Vzz_axis": "at 41° to its shortest bond (to O)", "isotope": "25Mg", "quadrupole_coupling_size_MHz": 2.01, "highest_NQR_line_MHz": 0.548}, "O1": {"Vzz_1e21_V_per_m2": 2.98, "asymmetry": 0.23, "isotope": "17O", "quadrupole_coupling_size_MHz": 1.84, "highest_NQR_line_MHz": 0.547}, "O2": {"Vzz_1e21_V_per_m2": -2.95, "asymmetry": 0.04, "isotope": "17O", "quadrupole_coupling_size_MHz": 1.82, "highest_NQR_line_MHz": 0.547}}}, "structure": {"cell": {"a": 6.194, "b": 8.747, "c": 3.089}, "sites": [["Ca", "2a", 0, 0, 0], ["Mg", "2b", 0.5, 0, 0], ["Mg", "4f", 0.25, 0.25, 0.5], ["O", "4h", 0.268, 0, 0.5], ["O", "4i", 0, 0.2588, 0]], "relaxed_in": "r²SCAN", "starting_structure": "a calculated one from the Alexandria database"}, "ground_state": {"method": "r²SCAN", "program": "dft", "energy_above_hull_meV_per_atom": 97, "magnetic_order": "none"}, "notes_on_the_results": {"notes": ["Where the asymmetry is near 1, Vzz's sign and axis say little."]}, "run_times": {"this_property": ["r²SCAN single point with electric field gradients (8 atoms, 432 k-points): 6 s on 4 vCPUs (AMD EPYC)."]}}